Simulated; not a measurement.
{"formula": "SrZn2P2", "space_group": "P-3m1", "property": "dielectric response", "method": {"name": "r²SCAN perturbation theory, at 0 K", "program": "dft", "known_error": "In our tests against measurements, in r²SCAN, electronic permittivities of main-group and closed-shell compounds were typically 4% too high (65 crystals), and static ones under 20 were 4% off (85, mostly measured at room temperature)."}, "notes": ["In our tests on crystals that have gaps under 1.5 eV and no Pb or Bi, the electronic permittivity was up to 40% off.", "The indices and the reflectance, at normal incidence, hold well below the gap and above the vibrations, and the polarisability is by Clausius and Mossotti's relation. A single permittivity is a mean over directions, and the single index and the reflectance follow from the mean electronic permittivity. The principal indices are listed lowest first, and the birefringence is their spread.", "Tensors have x along a and y in the plane of a and b, and a Born tensor is that of the atom at its site's listed position, with a row for each direction of the field.", "The listed frequencies are harmonic, at Γ and transverse, with each degenerate set given once. Stability away from Γ wasn't calculated."], "structure": {"cell": {"a": 4.08, "c": 7.101}, "sites": [["Sr", "1a", 0, 0, 0], ["Zn", "2d", "1/3", "2/3", 0.3708], ["P", "2d", "1/3", "2/3", 0.7243]], "relaxed_in": "r²SCAN", "starting_structure": "a calculated one from the Materials Project"}, "values": {"static_permittivity": 16.9, "electronic_permittivity": 9.52, "ionic_permittivity": 7.41, "refractive_index": 3.09, "principal_refractive_indices": [3.021, 3.118, 3.118], "birefringence": 0.097, "reflectance_below_the_gap": 0.261, "electronic_polarisability_Å3_per_formula_unit": 18.1, "static_permittivity_tensor": [[15.5, 0, 0], [0, 15.5, 0], [0, 0, 19.7]], "electronic_permittivity_tensor": [[9.72, 0, 0], [0, 9.72, 0], [0, 0, 9.13]], "born_charges_e": [{"site": "Sr", "mean": 2.65, "tensor": [[2.17, 0, 0], [0, 2.17, 0], [0, 0, 3.61]]}, {"site": "Zn", "mean": 1.78, "tensor": [[1.94, 0, 0], [0, 1.94, 0], [0, 0, 1.46]]}, {"site": "P", "mean": -3.1, "tensor": [[-3.02, 0, 0], [0, -3.02, 0], [0, 0, -3.26]]}], "infrared_active_frequencies_cm-1": [116, 172, 222, 256], "permittivity_that_each_adds": [0.23, 1.5, 2.03, 3.65], "other_optical_frequencies_cm-1": [86, 135, 267, 303], "highest_polar_longitudinal_frequency_cm-1": 321}, "measured": ["Measured on SrZn2P2 (P-3m1): highest zone-centre phonon 313 cm⁻¹ (film, Raman)."], "ground_state": {"method": "r²SCAN", "program": "dft", "energy_above_hull_meV_per_atom": 0, "magnetic_order": "none"}, "notes_on_the_results": {"notes": ["Of the 7.41 that the ions add to the mean permittivity, 3.65 comes from the vibration at 256 cm⁻¹ (kinetic energy 76% P and 21% Zn), 2.03 from that at 222 cm⁻¹ (64% P and 36% Zn) and 1.50 from that at 172 cm⁻¹ (68% Sr, 17% Zn and 14% P). The lowest vibration that adds 0.1 or more is at 116 cm⁻¹ (66% Sr and 33% Zn), and adds 0.23. The polar vibrations' mean frequency, weighted by what each adds and taken over inverse squares, is 212 cm⁻¹.", "The lowest optical vibration's kinetic energy is 77% Zn and 23% P, and the highest one's 99% P.", "The structure's symmetry forbids piezoelectricity.", "The remaining notes are on the crystal's structure and ground state.", "At its size, the gap in r²SCAN is typically 20 to 40% too narrow, by our tests, and can be under half the real one."]}, "run_times": {"this_property": ["r²SCAN DFPT Γ-point phonons, permittivity and Born charges with their ground state (5 atoms, 243 k-points, 400-point k-mesh for the field's response in a reduced basis): 41 s on 16 vCPUs (AMD EPYC)."]}}